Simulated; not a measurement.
{"formula": "Sn2TaSe6", "space_group": "C2/m", "property": "relaxed structure and formation energy", "method": {"name": "r²SCAN+rVV10", "program": "dft", "known_error": "On layered crystals in our tests, it missed measured formation enthalpies by 0.08 eV per atom and volumes by 1.9% on average. Its competing phases and elements may have used any of our builds. Put on one zero, their energies agreed within 0.13 meV per atom in nine of ten, but about one magnetic run in fifty ended in another state."}, "notes": ["A learned potential took the relaxation's first steps, and DFT finished it. No distortion of lower symmetry was looked for, except any that an order of spins or orbitals brings, so the crystal may be unstable against one.", "The values with spin–orbit coupling rest on a further run, with no atom moved. All the others leave it out.", "The hull is built from a list of measured and predicted phases of these elements, in the same method. Most of those were relaxed by a learned potential and then loosely by DFT, which in a few left the potential's cell as it was.", "In our tests the cohesive energies of 22 transition metals missed by 0.4 eV per atom on average, and a compound carries its elements' errors in proportion.", "The states at the Fermi level are averaged over about 0.1 eV.", "A label such as Se1 counts that element's sites, in the structure's order.", "The formation energy is relative to grey Sn, bcc Ta and trigonal Se.", "Our list of phases has no other structure of this formula, so none was compared."], "values": {"formation_energy_eV_per_atom": -0.565, "energy_above_hull_meV_per_atom": 43, "cohesive_energy_eV_per_atom": 4.06, "band_gap_eV": 0.0, "states_at_fermi_level_per_eV_per_atom": 0.19, "unenhanced_sommerfeld_coefficient_mJ_per_K2_per_mol_of_atoms": 0.45, "density_g_per_cm3": 6.35, "volume_Å3_per_atom": 25.94, "magnetic_order": "none", "formation_energy_with_spin_orbit_eV_per_atom": -0.562, "band_gap_with_spin_orbit_eV": 0.0, "states_at_fermi_level_with_spin_orbit_per_eV_per_atom": 0.19, "dimensions_of_bonding": 2, "is_polar": false, "nearest_neighbours_Å": {"Ta–Se": 2.58, "Sn–Se": 2.68}, "neighbours": {"Sn": "6 Se (2 at 2.68, 3 at 2.73 and 1 at 2.79 Å) [SnSe₆ octahedron, angles 84 to 94°]", "Ta": "6 Se (2 at 2.58 and 4 at 2.61 Å) [TaSe₆ octahedron]", "Se1": "1 Ta at 2.58 Å and 2 Sn at 2.73 Å", "Se2": "3 Sn (2 at 2.68 and 1 at 2.73 Å)", "Se3": "2 Ta at 2.61 Å and 1 Sn at 2.79 Å"}, "shortest_distances_of_other_pairs_Å": {"Sn–Sn": 3.7, "Ta–Ta": 3.7, "Sn–Ta": 3.87}, "lowest_mixture_of_other_formulas": [{"formula": "SnSe2", "space_group": "P-3m1", "share_of_atoms": 0.667, "formation_energy_eV_per_atom": -0.443, "structure_is_from": "the Materials Project"}, {"formula": "TaSe2", "space_group": "P6_3/mmc", "share_of_atoms": 0.333, "formation_energy_eV_per_atom": -0.938, "structure_is_from": "the Materials Project"}], "energy_above_that_mixture_meV_per_atom": 43}, "structure": {"cell": {"a": 16.972, "b": 3.697, "c": 7.62, "beta": 102.41}, "sites": [["Sn", "4i", 0.333, 0, 0.6619], ["Ta", "2a", 0, 0, 0], ["Se", "4i", 0.1557, 0, 0.0694], ["Se", "4i", 0.1681, 0, 0.5939], ["Se", "4i", 0.5009, 0, 0.758]], "relaxed_in": "r²SCAN+rVV10", "before_relaxation": {"source": "a calculated one from the Alexandria database", "space_group": "C2/m", "cell": {"a": 18.038, "b": 3.736, "c": 8.063, "beta": 106.52}, "sites": [["Sn", "4i", 0.3337, 0, 0.6606], ["Ta", "2a", 0, 0, 0], ["Se", "4i", 0.1499, 0, 0.0776], ["Se", "4i", 0.1735, 0, 0.5876], ["Se", "4i", 0.4971, 0, 0.7678]]}}, "notes_on_the_results": {"notes": ["Through its 6 Se, Sn shares edges with 4 Sn and 2 Ta. Through its 6 Se, Ta shares edges with 4 Sn and 2 Ta.", "The strongest bonds, judged by their lengths, form layers, and the shortest contact between those is Se–Se at 3.67 Å.", "No lower state came from starting with parallel or opposed spins. The first, coarse run had moments, which died in the relaxation."]}, "run_times": {"relaxation_and_ground_state": ["The learned potential PET-MAD, first guess at the structure, which DFT may not use (9 atoms): 14 s on 4 vCPUs (Intel Xeon).", "r²SCAN+rVV10 single point, 4 runs (9 atoms): from 11 s (36 k-points, spin-polarised) to 14 s (160 k-points, light settings) on 4 vCPUs (AMD EPYC), summing to 51 s.", "r²SCAN+rVV10 single point, 8 runs (light settings): from 6 s (9 atoms, 192 k-points) to 18 s (18 atoms, 96 k-points, spin-polarised) on 16 vCPUs (AMD EPYC), summing to 1.7 min.", "r²SCAN+rVV10 relaxation, 3 runs (9 atoms): from 20 s (450 k-points, 5 steps) to 46 s (160 k-points, spin-polarised, 8 steps) on 16 vCPUs (AMD EPYC), summing to 1.8 min.", "r²SCAN+rVV10 single point with band energies (9 atoms, 225 k-points, bands at 282 k-points): 19 s on 16 vCPUs (AMD EPYC).", "r²SCAN+rVV10 single point with density of states (9 atoms, 96 k-points, 768-point k-mesh for the density of states): 14 s on 16 vCPUs (AMD EPYC).", "r²SCAN+rVV10+SOC single point with density of states (9 atoms, 96 k-points, 768-point k-mesh for the density of states): 41 s on 16 vCPUs (AMD EPYC).", "Together these used 80 vCPU-minutes."]}}